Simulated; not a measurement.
{"formula": "CuAu2Zn", "space_group": "I4/mmm", "property": "electric field gradients and quadrupole couplings", "method": {"name": "r²SCAN", "program": "dft", "known_error": "These runs use's own PAW data, which differ from the ground state's."}, "notes": ["The gradients are for atoms at rest. Vzz is the tensor's principal value of largest size. A coupling is the size of eQVzz/h, for the isotope's tabulated quadrupole moment Q (Stone, IAEA, INDC(NDS)-0833, 2021).", "Spin–orbit coupling is left out, which can move the gradients at and beside Au. In our tests it moved some heavy elements' by next to nothing, and Bi's in Bi₂Se₃ by over half."], "caution": "Some of these results are doubtful; see the notes after them.", "structure": {"cell": {"a": 4.441, "c": 6.089}, "sites": [["Cu", "2a", 0, 0, 0], ["Au", "4d", 0, 0.5, 0.25], ["Zn", "2b", 0, 0, 0.5]], "relaxed_in": "r²SCAN", "starting_structure": "a calculated one from the Open Quantum Materials Database"}, "values": {"sites": {"Cu": {"Vzz_1e21_V_per_m2": 0.08, "asymmetry": 0.0, "isotope": "63Cu", "quadrupole_coupling_size_MHz": 0.428, "highest_NQR_line_MHz": 0.214}, "Au": {"Vzz_1e21_V_per_m2": -2.22, "asymmetry": 0.0, "Vzz_axis": "along c", "isotope": "197Au", "quadrupole_coupling_size_MHz": 29.3, "highest_NQR_line_MHz": 14.7}, "Zn": {"Vzz_1e21_V_per_m2": -0.02}}}, "ground_state": {"method": "r²SCAN", "program": "dft", "energy_above_hull_meV_per_atom": 0, "magnetic_order": "none"}, "notes_on_the_results": {"notes": ["By Löwdin's projections in the DFT code, Au's d orbitals hold 9.78 electrons, and dxy + dx²−y² − (dxz + dyz)/2 − dz² is 0.00, with z along the axis of Vzz. These counts move charge from anions to cations, so they compare only between sites with like neighbours, and to about 0.03 electron. A positive imbalance makes Vzz more positive, but uneven p orbitals, which aren't counted, often outweigh it.", "The gradient at Au is less sure than the known error says. Those of linear gold(I) were 11 to 38% too small, and those of square-planar gold(III) up to 1.9 mm/s off, most of all where the measured one is near zero.", "At Cu and Zn, a coarser mesh of k-points may change the gradient by up to a quarter, or by 0.04 × 10²¹ V/m² where it is small.", "At Zn the asymmetry comes out as 0.00, and 67Zn's coupling and highest NQR line as 0.063 and 0.019 MHz. Only Vzz is given as a value, and it shows only that the gradient is near zero, since in a metal so small a one may be mostly the k-mesh's noise."]}, "run_times": {"this_property": ["r²SCAN single point with electric field gradients (4 atoms, 26×26×26 k-mesh): 2.1 min on 4 vCPUs (Intel Xeon).", "r²SCAN single point with electric field gradients on a coarser k-mesh as a check (4 atoms, 19×19×19 k-mesh): 43 s on 4 vCPUs (Intel Xeon).", "r²SCAN single point (4 atoms, 15×15×15 k-mesh): 25 s on 4 vCPUs (AMD EPYC).", "Together these used 13 vCPU-minutes."]}}